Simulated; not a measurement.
{"formula": "AsS2", "space_group": "C2/m", "property": "relaxed structure and formation energy", "method": {"name": "r²SCAN+rVV10", "program": "dft", "known_error": "On layered crystals in our tests, it missed measured formation enthalpies by 0.08 eV per atom and volumes by 1.9% on average. Its competing phases and elements may have used one too. Put on one zero, their energies agreed within 0.13 meV per atom in nine of ten, but about one magnetic run in fifty ended in another state."}, "notes": ["A learned potential took the relaxation's first steps, and DFT finished it. No distortion of lower symmetry was looked for, except any that an order of spins or orbitals brings, so the crystal may be unstable against one.", "The hull is built from a list of measured and predicted phases of these elements, in the same method. Most of those were relaxed by a learned potential and then loosely by DFT, which in a few left the potential's cell as it was.", "A label such as As1 counts that element's sites, in the structure's order.", "The formation energy is relative to grey As and orthorhombic S₈.", "The gap in r²SCAN+rVV10 is typically 20 to 30% too narrow, by our tests."], "values": {"formation_energy_eV_per_atom": -0.084, "energy_above_hull_meV_per_atom": 59, "cohesive_energy_eV_per_atom": 3.16, "band_gap_eV": 1.19, "gap_is_direct": false, "least_direct_gap_eV": 1.48, "density_g_per_cm3": 3.58, "volume_Å3_per_atom": 21.52, "magnetic_order": "none", "dimensions_of_bonding": 2, "is_polar": false, "nearest_neighbours_Å": {"S–S": 2.06, "As–S": 2.25}, "neighbours": {"As1": "5 S (1 at 2.25, 2 at 2.59 and 2 at 2.61 Å)", "As2": "5 S (1 at 2.25, 2 at 2.59 and 2 at 2.61 Å)", "S1": "3 As (1 at 2.25 and 2 at 2.59 Å)", "S2": "3 As (1 at 2.25 and 2 at 2.61 Å)", "S3": "1 S at 2.06 Å and 2 As at 2.59 Å", "S4": "1 S at 2.07 Å and 2 As at 2.61 Å"}, "lowest_mixture_of_other_formulas": [{"formula": "As2S3", "space_group": "P2_1/c", "share_of_atoms": 0.833, "formation_energy_eV_per_atom": -0.172, "structure_is_from": "the Materials Project"}, {"formula": "S", "share_of_atoms": 0.167}], "energy_above_that_mixture_meV_per_atom": 59}, "structure": {"cell": {"a": 14.67, "b": 3.686, "c": 11.421, "beta": 123.25}, "sites": [["As", "4i", 0.1286, 0, 0.4382], ["As", "4i", 0.1812, 0, 0.0598], ["S", "4i", 0.1718, 0, 0.8567], ["S", "4i", 0.2917, 0, 0.643], ["S", "4i", 0.4161, 0, 0.4415], ["S", "4i", 0.4691, 0, 0.0624]], "relaxed_in": "r²SCAN+rVV10", "before_relaxation": {"source": "a guess, made by putting other elements into another crystal's structure, and relaxing or resizing it with learned potentials", "space_group": "C2/m", "cell": {"a": 14.815, "b": 3.666, "c": 11.971, "beta": 122.23}, "sites": [["As", "4i", 0.1326, 0, 0.4484], ["As", "4i", 0.1774, 0, 0.0514], ["S", "4i", 0.1743, 0, 0.8623], ["S", "4i", 0.2923, 0, 0.6376], ["S", "4i", 0.4178, 0, 0.4409], ["S", "4i", 0.4694, 0, 0.0601]]}}, "notes_on_the_results": {"notes": ["Through its 5 S, each As shares edges with 4 As.", "The strongest bonds, judged by their lengths, form layers, and the shortest contact between those is S–S at 3.27 Å.", "Another structure of this formula, one from OQMD in space group C2, lies 44 meV per atom below the crystal. That structure has a formation energy of −0.128 eV per atom and 23.5 Å³ per atom, and is listed with 12 atoms in its primitive cell. On its own mesh of k-points, that structure's gap is 2.0 eV in r²SCAN+rVV10.", "Another structure of this formula, one from the Materials Project in space group P2_1, whose strongest bonds, judged by their lengths, form chains, lies 41 meV per atom below the crystal.", "No moments survive from a start with parallel spins.", "The band gap is indirect, from a point near k = (1, 0.22, 0) to a point near k = (0.56, 0, −0.35). The least direct gap lies at a point near k = (0.87, 0.22, −0.42). Here k is in the reciprocal axes of the conventional cell."]}, "run_times": {"relaxation_and_ground_state": ["The learned potential PET-MAD, first guess at the structure, which DFT may not use (12 atoms): 12 s on 4 vCPUs (AMD EPYC).", "r²SCAN+rVV10 single point (12 atoms, 36 k-points, spin-polarised): 11 s on 4 vCPUs (AMD EPYC).", "r²SCAN+rVV10 relaxation, 3 runs (12 atoms): from 6 s (36 k-points, 2 steps) to 11 s (36 k-points, 11 steps) on 16 vCPUs (AMD EPYC), summing to 27 s.", "r²SCAN+rVV10 single point with band energies, 3 runs (12 atoms, 36 k-points): from 5 s (bands at 42 k-points) to 8 s (bands at 44 k-points) on 16 vCPUs (AMD EPYC), summing to 21 s.", "r²SCAN+rVV10 single point with band energies (12 atoms, 36 k-points, bands at 27 k-points): 7 s on 4 vCPUs (AMD EPYC).", "Together these used 15 vCPU-minutes."]}}